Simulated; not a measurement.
{"formula": "AcOs2Si2", "space_group": "I4/mmm", "property": "plasma frequency and Fermi velocity", "method": {"name": "r²SCAN", "program": "The DFT code and BoltzTraP2 26.3.1", "known_error": "In our tests on 28 metals, its plasma frequencies missed the measured ones by 13% in the median and were mostly too high, most of all in the magnets Fe and FeSn, at 1.7 and 2.6 times the measured."}, "notes": ["BoltzTraP2 interpolated the bands from 180 irreducible k-points. The sums over the Fermi surface are at 300 K, without spin–orbit coupling. The plasma frequency is Drude's, unscreened. All electrons are taken to have one mean free path λ, which isn't calculated. Correlations that make electrons heavier are left out."], "structure": {"cell": {"a": 4.27, "c": 10.436}, "sites": [["Ac", "2a", 0, 0, 0], ["Os", "4d", 0, 0.5, 0.25], ["Si", "4e", 0, 0, 0.3535]], "relaxed_in": "r²SCAN", "starting_structure": "a calculated one from the Alexandria database"}, "values": {"plasma_frequency_eV": 3.99, "rms_fermi_velocity_1e5_m_per_s": 5.97, "resistivity_times_mean_free_path_1e-16_ohm_m2": 19.0, "lowest_plasma_frequency_eV": 3.19, "highest_plasma_frequency_eV": 5.24, "resistivity_times_mean_free_path_along_best_axis_1e-16_ohm_m2": 11.1, "resistivity_times_mean_free_path_along_worst_axis_1e-16_ohm_m2": 29.3}, "ground_state": {"method": "r²SCAN", "program": "dft", "energy_above_hull_meV_per_atom": 0, "magnetic_order": "none"}, "notes_on_the_results": {"notes": ["The plasma frequency is 3.19 eV in the ab plane and 5.24 along c, with a root mean square of 3.99. On their own k-mesh, these sums have 0.33 states per eV and atom at the Fermi level.", "The resistivity times λ is 29.3 × 10⁻¹⁶ Ω m² in the ab plane and 11.1 along c, with a harmonic mean of 19.0."]}, "run_times": {"this_property": ["r²SCAN single point with band energies, 3 runs (5 atoms, 512 k-points): from 6 s (bands at 89 k-points) to 11 s (bands at 320 k-points) on 4 vCPUs (AMD EPYC), summing to 25 s.", "BoltzTraP2, band interpolation and Boltzmann transport, 2 runs (5 atoms, 5 bands): 4 s (89 irreducible k-points) and 4 s (180 irreducible k-points) on 4 vCPUs (AMD EPYC).", "Together these used 2.2 vCPU-minutes."]}}